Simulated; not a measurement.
{"formula": "HoRuGe", "space_group": "Pnma", "property": "Bader charges", "method": {"name": "r²SCAN, with Bader's analysis of the density", "program": "our DFT code", "known_error": "In our tests on ten compounds of lanthanides with 4f in the core, our DFT code's charge on the lanthanide was 0.03 to 0.08 e higher than VASP's, and no other element's differed by more."}, "notes": ["A Bader charge is not an oxidation state: in a salt it's usually smaller, and in an alloy it also counts how the atoms share the space.", "Our own script averages the atoms' charges, and gives any maximum of the density on a bond between two like atoms of a non-metal or metalloid to those atoms.", "Electrons between the atoms, as in an electride, count as an atom's unless the density has a maximum there.", "The remaining notes are on the crystal's structure and ground state.", "A real form can lie above another if it is made at high pressure or temperature. DFT can also misrank two forms, as r²SCAN puts rutile above anatase, and hcp Co above bcc.", "Ho is calculated as trivalent, with its 4f electrons held in the core, so their moment and levels are left out. Its PAW file is pslibrary's, regenerated with an added f projector that was set by agreement with VASP."], "caution": "The crystal's structure or ground state is in some doubt; see the notes after the results.", "structure": {"cell": {"a": 6.987, "b": 4.396, "c": 7.16}, "sites": [["Ho", "4c", 0.0151, 0.25, 0.1923], ["Ru", "4c", 0.3459, 0.25, 0.9363], ["Ge", "4c", 0.2026, 0.25, 0.6062]], "relaxed_in": "r²SCAN", "starting_structure": "a calculated one from the Materials Project"}, "values": {"mean_charges_e": {"Ho": 1.53, "Ru": -1.0, "Ge": -0.52}, "mean_basin_volumes_Å3": {"Ho": 15.8, "Ru": 20.8, "Ge": 18.4}}, "ground_state": {"method": "r²SCAN", "program": "our DFT code", "energy_above_hull_meV_per_atom": 49, "magnetic_order_without_4f_moments": "none"}, "notes_on_the_results": {"notes": ["The remaining notes are on the crystal's structure and ground state.", "The crystal lies 49 meV per atom above another structure of this formula, one from Alexandria in space group I4/mmm."]}, "run_times": {"this_property": ["Our DFT code, r²SCAN single point with Bader charges (12 atoms, 400 k-points): 69 s on 4 vCPUs (AMD EPYC)."]}}